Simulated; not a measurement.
{"formula": "Na2Sr3PbO6", "space_group": "C2/m", "property": "relaxed structure and formation energy", "method": {"name": "r²SCAN", "program": "our DFT code", "known_error": "On oxides and halides in our tests, it missed measured formation enthalpies by 0.07 eV per atom and volumes by 1% on average. Its competing phases and elements may have used any of our builds. Put on one zero, their energies agreed within 0.13 meV per atom in nine of ten, but about one magnetic run in fifty ended in another state."}, "notes": ["A learned potential took the relaxation's first steps, and DFT finished it. No distortion of lower symmetry was looked for, except any that an order of spins or orbitals brings, so the crystal may be unstable against one.", "The values with spin–orbit coupling rest on a further run, with no atom moved. All the others leave it out. In our tests on six compounds, our DFT code and VASP differed by 0.01 eV per atom on average in the coupling's effect on the formation energy.", "The hull is built from a list of measured and predicted phases of these elements, in the same method. Most of those were relaxed by a learned potential and then loosely by DFT, which in a few left the potential's cell as it was.", "Without spin–orbit coupling, which lowers free atoms of Tl, Pb, Bi and Po, the cohesive energy is too high.", "A label such as Sr1 counts that element's sites, in the structure's order.", "The formation energy is relative to bcc Na, fcc Sr (ferromagnetic in r²SCAN, unlike the real metal; the moments lower that metal by about 8 meV per Sr atom), fcc Pb and O₂ molecules.", "Our list of phases has no other structure of this formula, so none was compared.", "The gap in r²SCAN is typically 20 to 30% too narrow, by our tests."], "values": {"formation_energy_eV_per_atom": -2.179, "energy_above_hull_meV_per_atom": 56, "cohesive_energy_eV_per_atom": 4.46, "band_gap_eV": 2.04, "gap_is_direct": false, "least_direct_gap_eV": 2.06, "density_g_per_cm3": 5.62, "volume_Å3_per_atom": 15.06, "magnetic_order": "none", "formation_energy_with_spin_orbit_eV_per_atom": -2.159, "band_gap_with_spin_orbit_eV": 2.06, "least_direct_gap_with_spin_orbit_eV": 2.08, "dimensions_of_bonding": 3, "is_polar": false, "nearest_neighbours_Å": {"Pb–O": 2.26, "Sr–O": 2.45, "Na–O": 2.5}, "neighbours": {"Na": "6 O (2 at 2.50, 2 at 2.51 and 2 at 2.52 Å) [NaO₆ octahedron, angles 80 to 96°]", "Sr1": "6 O (4 at 2.45 and 2 at 2.68 Å) [SrO₆ octahedron, angles 83 to 97°]", "Sr2": "6 O (2 at 2.46, 2 at 2.49 and 2 at 2.60 Å) [SrO₆ octahedron, angles 81 to 94°]", "Pb": "6 O (2 at 2.26 and 4 at 2.29 Å) [PbO₆ octahedron]", "O1": "1 Pb at 2.26 Å, 3 Sr (2 at 2.49 and 1 at 2.68 Å) and 2 Na at 2.52 Å", "O2": "1 Pb at 2.29 Å, 3 Sr (1 at 2.45, 1 at 2.46 and 1 at 2.60 Å) and 2 Na at 2.50 and 2.51 Å"}, "shortest_distances_of_other_pairs_Å": {"Na–Sr": 3.41, "Sr–Pb": 3.45, "Sr–Sr": 3.46, "Na–Na": 3.52, "Na–Pb": 3.54}, "lowest_mixture_of_other_formulas": [{"formula": "SrO", "space_group": "Fm-3m", "share_of_atoms": 0.5, "formation_energy_eV_per_atom": -2.976, "structure_is_from": "the Materials Project"}, {"formula": "Na2PbO3", "space_group": "C2/c", "share_of_atoms": 0.5, "formation_energy_eV_per_atom": -1.494, "structure_is_from": "the Materials Project"}], "energy_above_that_mixture_meV_per_atom": 56}, "structure": {"cell": {"a": 6.147, "b": 10.614, "c": 5.901, "beta": 110.17}, "sites": [["Na", "4g", 0, 0.1657, 0], ["Sr", "2c", 0, 0, 0.5], ["Sr", "4h", 0, 0.3264, 0.5], ["Pb", "2b", 0, 0.5, 0], ["O", "4i", 0.2785, 0, 0.2372], ["O", "8j", 0.2315, 0.3473, 0.2357]], "relaxed_in": "r²SCAN", "before_relaxation": {"source": "a calculated one from the Alexandria database", "space_group": "C2/m", "cell": {"a": 6.234, "b": 10.758, "c": 5.976, "beta": 110.38}, "sites": [["Na", "4g", 0, 0.1659, 0], ["Sr", "2c", 0, 0, 0.5], ["Sr", "4h", 0, 0.3274, 0.5], ["Pb", "2b", 0, 0.5, 0], ["O", "4i", 0.2787, 0, 0.2383], ["O", "8j", 0.2326, 0.347, 0.2389]]}}, "notes_on_the_results": {"notes": ["Through its 6 O, Na shares edges with 3 Na, 6 Sr and 3 Pb, and corners with 6 Sr. Through its 6 O, each Sr shares edges with 4 Na, 6 Sr and 2 Pb, and corners with 4 Na and 2 Pb. Through its 6 O, Pb shares edges with 6 Na and 6 Sr, and corners with 6 Sr.", "No moments survive from a start with parallel spins.", "The band gap is indirect, from a point near k = (0, 0.33, 0) to Γ. At their nearest, the two edges' k-points lie 0.20 Å⁻¹ apart. The least direct gap lies at Γ. Here k is in the reciprocal axes of the conventional cell."]}, "run_times": {"relaxation_and_ground_state": ["The learned potential PET-MAD, first guess at the structure, which DFT may not use (12 atoms): 13 s on 4 vCPUs (AMD EPYC).", "Our DFT code, r²SCAN single point, 3 runs (12 atoms): from 9 s (36 k-points) to 25 s (252 k-points) on 4 vCPUs (Intel Xeon), summing to 55 s.", "Our DFT code, r²SCAN relaxation (12 atoms, 60 k-points, 4 steps): 15 s on 4 vCPUs (Intel Xeon).", "Our DFT code, r²SCAN single point with band energies (12 atoms, 60 k-points, bands at 95 k-points): 8 s on 16 vCPUs (Intel Xeon).", "Our DFT code, r²SCAN single point with band energies (12 atoms, 60 k-points, bands at 49 k-points): 20 s on 4 vCPUs (Intel Xeon).", "Our DFT code, r²SCAN+SOC single point with band energies (12 atoms, 36 k-points, bands at 12 k-points): 14 s on 16 vCPUs (Intel Xeon).", "Together these used 13 vCPU-minutes."]}}